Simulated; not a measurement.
{"formula": "CaAlF6", "space_group": "Fm-3m", "property": "band gap", "method": {"name": "HSE06, without phonons or spin–orbit coupling", "program": "The DFT code, with its own PAW data", "known_error": "We have no test on such magnets, and in our tests on 44 magnetic insulators of 3d metals HSE06 missed the measured gap by 0.7 eV on average."}, "notes": ["The remaining notes are on the crystal's structure and ground state.", "r²SCAN can give a metal moments that are too large, or that the real one lacks, and can choose the wrong order."], "caution": "The crystal's structure or ground state is in some doubt; see the notes after the results.", "values": {"band_gap_eV": 0.77, "gap_type": null, "least_direct_gap_eV": null, "sizes_of_the_largest_moments_within_atomic_spheres_μB": {"F": 0.17}}, "structure": {"cell": {"a": 8.073}, "sites": [["Ca", "4a", 0, 0, 0], ["Al", "4b", 0.5, 0.5, 0.5], ["F", "24e", 0.2781, 0, 0]], "relaxed_in": "r²SCAN", "starting_structure": "a calculated one from the Alexandria database"}, "ground_state": {"method": "r²SCAN", "program": "dft", "energy_above_hull_meV_per_atom": 138, "band_gap_eV": 0.0, "magnetic_order": "ferromagnetic", "kind_of_order_is_decided_in_this_method": false}, "notes_on_the_results": {"notes": ["By itself the majority spin has a gap of 10.01 eV, and the minority spin one of 0.77.", "The band edges were sought over the whole zone, but the least direct gap wasn't.", "HSE06's state is the lowest that the DFT code found in a search among other orbitals, spin states and valences, in the ground state's cell and magnetic order.", "It lies 28 meV per atom below the state that HSE06 reaches without a search, which has no gap.", "Its electrons have less symmetry than the structure, which wasn't relaxed in that state.", "A distortion would probably widen the gap.", "The search can miss a lower state, and doesn't try orders of the charges or orbitals that need a larger cell.", "The gap is from a k-mesh of 125 points, and changes by under 1% on one of 343.", "The structure was relaxed as a metal's, since r²SCAN leaves it no gap.", "The remaining notes are on the crystal's structure and ground state.", "The magnetic order is undecided, since the lowest states are too close to rank with confidence.", "The crystal's carriers and moments are those of holes in its anions' p bands. A functional without exact exchange spreads such holes too far, and so can a hybrid on the same symmetric structure. A real crystal would probably trap them, on single anions or in bonds between two, and not be a magnetic metal."]}, "run_times": {"this_property": ["HSE06 single point (8 atoms, 5×5×5 k-mesh, spin-polarised): 23 s on 16 vCPUs (Intel Xeon).", "HSE06 search for a lower state of the electrons (8 atoms, 5×5×5 k-mesh, spin-polarised): 6.5 min on 16 vCPUs (Intel Xeon).", "HSE06 single point with a search for the band edges (8 atoms, 5×5×5 k-mesh, spin-polarised): 27 s on 16 vCPUs (Intel Xeon).", "HSE06 single point with a search for the band edges, on a denser k-mesh (8 atoms, 7×7×7 k-mesh, spin-polarised): 66 s on 16 vCPUs (Intel Xeon).", "Together these used 2.3 vCPU-hours."]}}